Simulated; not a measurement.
{"formula": "CaAgAlF6", "space_group": "P-31c", "property": "Bader charges", "method": {"name": "r²SCAN, with Bader's analysis of the density", "program": "our DFT code", "known_error": "In our tests on over 100 crystals, our DFT code's and VASP's mean charges of an element differed by 0.01 e in the median, and by about 0.3 e at most, in perchlorates, where our DFT code's match a calculation with all the electrons."}, "notes": ["A Bader charge is not an oxidation state: in a salt it's usually smaller, and in an alloy it also counts how the atoms share the space.", "Our own script averages the atoms' charges, and gives any maximum of the density on a bond between two like atoms of a non-metal or metalloid to those atoms.", "The remaining notes are on the crystal's structure and ground state.", "r²SCAN puts Cu's and Ag's filled d levels too high, so such a compound's gap is typically 1 to 2 eV too narrow, and can close."], "values": {"mean_charges_e": {"Ag": 0.82, "Ca": 1.7, "Al": 2.63, "F": -0.86}, "mean_basin_volumes_Å3": {"Ag": 20.6, "Ca": 12.4, "Al": 3.0, "F": 14.8}}, "structure": {"cell": {"a": 5.589, "c": 9.226}, "sites": [["Ag", "2b", 0, 0, 0], ["Ca", "2c", "1/3", "2/3", 0.25], ["Al", "2d", "2/3", "1/3", 0.25], ["F", "12i", 0.0593, 0.4028, 0.6401]], "relaxed_in": "r²SCAN", "starting_structure": "a calculated one from the Alexandria database"}, "ground_state": {"method": "r²SCAN", "program": "our DFT code", "energy_above_hull_meV_per_atom": 61, "magnetic_order": "none"}, "run_times": {"this_property": ["Our DFT code, r²SCAN single point with Bader charges (18 atoms, 196 k-points): 23 s on 4 vCPUs (AMD EPYC)."]}}